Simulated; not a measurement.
{"formula": "BaYFe4O7", "space_group": "P2_1", "property": "Bader charges", "method": {"name": "r²SCAN+U (U = 2.5 eV on Fe), with Bader's analysis of the density", "program": "our DFT code", "known_error": "In our tests on over 100 crystals, our DFT code's and VASP's mean charges of an element differed by 0.01 e in the median, and by about 0.3 e at most, in perchlorates, where our DFT code's match a calculation with all the electrons."}, "notes": ["Sites are numbered by element in the order of the structure's list, and are given only where an element's atoms differ by 0.05 e or more.", "A Bader charge is not an oxidation state: in a salt it's usually smaller, and in an alloy it also counts how the atoms share the space.", "Our own script averages the atoms' charges, and gives any maximum of the density on a bond between two like atoms of a non-metal or metalloid to those atoms.", "The remaining notes are on the crystal's structure and ground state.", "In our tests on oxides, the gap in r²SCAN with a U missed measured ones by 0.5 eV on average, and was about as often too wide as too narrow.", "r²SCAN+U can choose the wrong magnetic order, or give one to a crystal that really has none.", "With a U, an order of the d orbitals can distort a crystal far more than it really does."], "caution": "The crystal's structure or ground state is in some doubt; see the notes after the results.", "values": {"mean_charges_e": {"Ba": 1.58, "Y": 2.26, "Fe": 1.45, "O": -1.38}, "charges_of_unlike_sites_e": {"Fe1": 1.73, "Fe2": 1.35, "Fe3": 1.37, "Fe4": 1.35, "O1": -1.36, "O2": -1.37, "O3": -1.39, "O4": -1.34, "O5": -1.37, "O6": -1.4, "O7": -1.41}, "mean_basin_volumes_Å3": {"Ba": 24.2, "Y": 12.5, "Fe": 10.9, "O": 14.4}}, "structure": {"cell": {"a": 6.266, "b": 9.175, "c": 6.293, "beta": 91}, "sites": [["Ba", "2a", 0.231, 0, 0.2657], ["Y", "2a", 0.2461, 0.2522, 0.7521], ["Fe", "2a", 0.0088, 0.8739, 0.768], ["Fe", "2a", 0.2433, 0.6263, 0.4941], ["Fe", "2a", 0.2835, 0.63, 0.9729], ["Fe", "2a", 0.4971, 0.87, 0.7302], ["O", "2a", 0.029, 0.2422, 0.4579], ["O", "2a", 0.0482, 0.7785, 0.0344], ["O", "2a", 0.219, 0.4961, 0.74], ["O", "2a", 0.2377, 0.495, 0.2322], ["O", "2a", 0.2441, 1, 0.7195], ["O", "2a", 0.4381, 0.2194, 0.0564], ["O", "2a", 0.4573, 0.776, 0.4374]], "relaxed_in": "r²SCAN+U (U = 2.5 eV on Fe)", "starting_structure": "a calculated one from the Materials Project"}, "ground_state": {"method": "r²SCAN+U", "program": "our DFT code", "energy_above_hull_meV_per_atom": 39, "magnetic_order": "ferrimagnetic"}, "notes_on_the_results": {"notes": ["The remaining notes are on the crystal's structure and ground state.", "The crystal's relaxation began in space group F-43m with 13 atoms in the primitive cell, and didn't keep that symmetry.", "The lowest calculated mixture of competing phases rests on the fitted energy of Fe, with which that metal's compounds are usually off by 0.1 eV for each of its atoms, and seldom by over 0.3. Alloys and other metal-rich compounds of Fe are left out in r²SCAN+U, and one of them might lower the mixture."]}, "run_times": {"this_property": ["Our DFT code, r²SCAN+U single point with Bader charges (26 atoms, 96 k-points, spin-polarised): 2.1 min on 16 vCPUs (AMD EPYC)."]}}